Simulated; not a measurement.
{"material": "amorphous Y₀.₉Ga₀.₁O₁.₅ on monolayer MoS₂", "family": "amorphous insulators on monolayer channels", "design": {"channel": "MoS2", "host": "Y", "guest": "Ga", "share": 0.1, "nitrogen": 0}, "what": "one periodic stack of amorphous Y₀.₉Ga₀.₁O₁.₅ and monolayer MoS₂, with two interfaces", "formula": "Ga4Mo12Y40H8O70S24", "method": "A stack is periodic, with one perfect trigonal prismatic sheet of 12 formula units between the two faces of a film of the insulator. The film was melted and quenched alone by the learned potential PET-MAD, with every mass set to 25 u, and four hydrogens on each face, which extra anions balance (two H₂O in an oxide). Restraints kept it within 21 Å, the anions apart, and each hydrogen on an anion near its face. That potential, with D3's dispersion, laid the sheet on the film and set the stack's height. Then r²SCAN+rVV10 relaxed its atoms for up to about eight steps at Γ, and r²SCAN at one other k-point lined up the sheet and the film's middle by the potentials at their atoms. The insulator's edges are medians over 6 cells of the glass alone, which PET-MAD quenched and r²SCAN relaxed. They are from PBE0 with 1/ε∞ of exact exchange, in one snapshot of PET-MAD's zero-point and 300 K vibrations. The sheet is cut from the 2H crystal, as r²SCAN+rVV10 relaxes that. Its edges are the free sheet's in HSE06, each moved as spin–orbit coupling moves r²SCAN's. The code is our DFT code, but for the crystal, the spin–orbit shifts and the glass's ε∞, which are VASP's.", "check_against_measurements": {"summary": "This method failed its check, against 20 barriers for holes by photoemission on MoS₂ and WS₂ of one or more layers. A change of insulator was 1.31 eV off (root mean square), where 0.5 was allowed and predicting no change gives 1.28. The values were 1.0 eV off, and the worst, one each of TiO₂ and ZnO, 2.5 eV. Three changes of channel on silica were 0.95 eV off, against 0.57. Six conduction edges by internal photoemission were from 0.4 eV too low to 1.4 eV too high. These figures are from before hydrogen was tethered to the anions in the melt. The channel's gap, which the barrier for electrons subtracts, is unchecked, as are the density, the permittivity and the bonds.", "properties": {}}, "caveats": ["The barriers rest on the dipoles of the film's faces, which the potential and the assumed amount of hydrogen set, and the standard errors leave that out. The potential feels no long-range field, and nothing keeps a film unpolarised. So a stack's barriers are for the film's middle, between faces whose own can differ by 2 eV. An insulator that is grown on a sheet may meet it quite differently, and its screening of the sheet's gap isn't included.", "A stack has a gap if r²SCAN gives it over 0.3 eV at its one k-point. The others are averaged in, and the mean is unsound if they are the majority.", "By our own rule, a cell is partly crystallised if its cations' strongest Bragg peak is over half a perfect crystal's. Glassy ones have 0.15 to 0.4 of it, and some lie between.", "The hybrid's gaps of these glasses can miss those of real films by about 2 eV either way. Silica's is 9.9 eV against a measured 8.9 (Afanas'ev and Stesmans, 2000).", "The quick quench leaves defects in some films, such as molecules of water, or silicon with under four anions."], "this_stack": {"electron_barrier_ev": 3.706, "hole_barrier_ev": -0.11, "r2scan_gap_at_one_k_point_ev": 0.884}, "mean_of_all_stacks": {"electron_barrier_ev": 3.301, "hole_barrier_ev": 0.289, "percent_with_a_gap": 100.0}, "partly_crystallised": false, "strongest_bragg_peak_of_the_cations": 0.317, "closest_pair_across_without_hydrogen": {"atoms": "S–O", "angstrom": 2.74}, "hydrogens_on_no_anion": 0, "oxygens_with_two_or_more_hydrogens": 0, "quench_ps": 13.8, "structure_from_learned_potential": {"lattice_angstrom": [[11.0, 0.0, 0.0], [-5.5, 9.526, 0.0], [0.0, 0.0, 25.188]], "sites_fractional": [["Mo", 0.162, 0.6654, 0.0572], ["S", 0.8312, 0.3333, 0.9964], ["S", 0.828, 0.3318, 0.1202], ["Mo", 0.329, 1.0, 0.0557], ["S", 0.9947, 0.6643, 0.9961], ["S", 0.9974, 0.6662, 0.1196], ["Mo", 0.1631, 0.1668, 0.0579], ["S", 0.8291, 0.8321, 0.9965], ["S", 0.8305, 0.8316, 0.1194], ["Mo", 0.3288, 0.4985, 0.0582], ["S", 0.9967, 0.1669, 0.997], ["S", 0.9963, 0.1651, 0.1205], ["Mo", 0.496, 0.8326, 0.0567], ["S", 0.1605, 0.4964, 0.9978], ["S", 0.1635, 0.501, 0.1202], ["Mo", 0.4962, 0.3326, 0.058], ["S", 0.1619, 0.0007, 0.9948], ["S", 0.1642, 0.9997, 0.1184], ["Mo", 0.6628, 0.6647, 0.0583], ["S", 0.3295, 0.3332, 0.9962], ["S", 0.3304, 0.3338, 0.12], ["Mo", 0.8311, 0.9998, 0.0583], ["S", 0.4959, 0.6642, 0.9961], ["S", 0.4948, 0.6673, 0.1189], ["Mo", 0.6635, 0.1675, 0.0573], ["S", 0.3302, 0.8315, 0.9949], ["S", 0.3289, 0.8348, 0.1166], ["Mo", 0.8298, 0.4981, 0.0581], ["S", 0.4973, 0.1679, 0.9951], ["S", 0.4944, 0.1633, 0.119], ["Mo", 0.997, 0.8325, 0.0573], ["S", 0.6634, 0.4989, 0.9965], ["S", 0.664, 0.4987, 0.1197], ["Mo", 0.9949, 0.3313, 0.0592], ["S", 0.6655, 0.0007, 0.9964], ["S", 0.6614, 0.9999, 0.118], ["O", 0.3508, 0.9064, 0.7946], ["O", 0.1867, 0.8053, 0.8829], ["O", 0.6345, 0.9033, 0.7613], ["Y", 0.7669, 0.7514, 0.25], ["Y", 0.1843, 0.9711, 0.6947], ["O", 0.5341, 0.2058, 0.5958], ["O", 0.7736, 0.7241, 0.7847], ["Y", 0.7807, 0.8321, 0.3841], ["O", 0.1316, 0.5192, 0.6487], ["Y", 0.8135, 0.6103, 0.7114], ["O", 0.2794, 0.3605, 0.6331], ["Y", 0.4106, 0.6226, 0.3715], ["O", 0.0719, 0.9303, 0.7747], ["O", 0.8031, 0.4766, 0.6251], ["O", 0.4441, 0.5038, 0.4291], ["O", 0.5804, 0.9049, 0.8748], ["Ga", 0.7414, 0.5348, 0.5641], ["Y", 0.4639, 0.3772, 0.2639], ["Y", 0.822, 0.1092, 0.3211], ["Y", 0.3508, 0.7556, 0.8518], ["O", 0.595, 0.7294, 0.3192], ["O", 0.7226, 0.6796, 0.4493], ["Y", 0.2259, 0.3458, 0.463], ["O", 0.7372, 0.4393, 0.501], ["Y", 0.0441, 0.9389, 0.5564], ["O", 0.8791, 0.1153, 0.8114], ["O", 0.4827, 0.4893, 0.7992], ["O", 0.2632, 0.1689, 0.2432], ["O", 0.3171, 0.2159, 0.8228], ["O", 0.0093, 0.844, 0.2324], ["Y", 0.8924, 0.9575, 0.7521], ["O", 0.3088, 0.5249, 0.515], ["Ga", 0.3479, 0.8909, 0.3451], ["Y", 0.4554, 0.6831, 0.2466], ["O", 0.5969, 0.4563, 0.3335], ["Y", 0.4924, 0.0511, 0.25], ["O", 0.9668, 0.5735, 0.2868], ["O", 0.0941, 0.1088, 0.4969], ["O", 0.0054, 0.8813, 0.3908], ["O", 0.8406, 0.9328, 0.5668], ["Y", 0.5184, 0.0159, 0.7268], ["O", 0.9138, 0.6963, 0.5529], ["O", 0.3301, 0.9295, 0.4123], ["Y", 0.0388, 0.635, 0.6113], ["O", 0.5717, 0.5737, 0.223], ["O", 0.042, 0.0736, 0.6891], ["O", 0.4697, 0.7745, 0.439], ["Y", 0.0971, 0.0234, 0.3077], ["O", 0.58, 0.4762, 0.7037], ["Y", 0.7571, 0.4012, 0.3151], ["O", 0.8669, 0.9248, 0.3052], ["O", 0.7835, 0.4492, 0.768], ["Y", 0.2658, 0.3976, 0.8121], ["Y", 0.0591, 0.5389, 0.3639], ["Y", 0.2419, 0.6613, 0.7154], ["O", 0.4236, 0.1665, 0.7119], ["Y", 0.2106, 0.0444, 0.4367], ["O", 0.72, 0.157, 0.5006], ["O", 0.6071, 0.0158, 0.6424], ["O", 0.8364, 0.5189, 0.3937], ["Y", 0.1498, 0.7459, 0.2502], ["Y", 0.6733, 0.8583, 0.6257], ["O", 0.3887, 0.2509, 0.4685], ["Y", 0.5539, 0.6661, 0.7441], ["Y", 0.5365, 0.3311, 0.7755], ["O", 0.4345, 0.9834, 0.5098], ["O", 0.3662, 0.8168, 0.2262], ["Ga", 0.1892, 0.3246, 0.3313], ["O", 0.6649, 0.8521, 0.214], ["O", 0.2386, 0.5208, 0.8777], ["O", 0.8386, 0.2342, 0.698], ["Y", 0.23, 0.9932, 0.8302], ["Y", 0.7529, 0.2434, 0.6229], ["O", 0.5693, 0.5193, 0.572], ["Y", 0.0663, 0.2814, 0.6676], ["O", 0.3284, 0.8758, 0.6832], ["O", 0.435, 0.6831, 0.6756], ["Y", 0.5366, 0.6557, 0.4997], ["Y", 0.933, 0.6909, 0.4574], ["O", 0.3306, 0.4715, 0.2911], ["O", 0.8783, 0.3145, 0.3541], ["O", 0.5137, 0.7689, 0.5662], ["Y", 0.2731, 0.7626, 0.4847], ["O", 0.7594, 0.7853, 0.6899], ["O", 0.9361, 0.2452, 0.5935], ["Y", 0.5377, 0.2125, 0.5101], ["Y", 0.5744, 0.0133, 0.4314], ["O", 0.3507, 0.6393, 0.7847], ["O", 0.1893, 0.4417, 0.3834], ["Ga", 0.6888, 0.0238, 0.819], ["O", 0.1283, 0.8655, 0.4911], ["O", 0.2222, 0.1931, 0.3676], ["O", 0.5892, 0.2735, 0.2561], ["O", 0.7242, 0.1114, 0.2412], ["O", 0.6425, 0.1591, 0.7978], ["O", 0.041, 0.7208, 0.6878], ["O", 0.2654, 0.7011, 0.3276], ["O", 0.0111, 0.3083, 0.4701], ["O", 0.0742, 0.6025, 0.4462], ["O", 0.2135, 0.9816, 0.6093], ["O", 0.5388, 0.9989, 0.3287], ["Y", 0.46, 0.3368, 0.6399], ["O", 0.2603, 0.9452, 0.2949], ["Y", 0.8454, 0.3463, 0.4478], ["O", 0.7679, 0.014, 0.4027], ["Y", 0.594, 0.4321, 0.4191], ["O", 0.1084, 0.3888, 0.7529], ["Y", 0.9004, 0.129, 0.5204], ["Y", 0.401, 0.9454, 0.598], ["O", 0.2395, 0.7263, 0.5705], ["O", 0.0381, 0.1976, 0.2948], ["O", 0.6168, 0.235, 0.4189], ["Y", 0.3235, 0.5709, 0.6], ["Y", 0.8785, 0.3137, 0.7741], ["H", 0.0413, 0.9007, 0.2005], ["H", 0.213, 0.1881, 0.2162], ["H", 0.7771, 0.1798, 0.2144], ["H", 0.6973, 0.9516, 0.2206], ["H", 0.6186, 0.9349, 0.91], ["H", 0.7763, 0.6885, 0.8191], ["H", 0.1223, 0.7567, 0.9115], ["H", 0.2031, 0.4868, 0.9128]]}, "structure_after_r2scan": {"lattice_angstrom": [[11.0, 0.0, 0.0], [-5.5, 9.526, 0.0], [0.0, 0.0, 25.188]], "sites_fractional": [["Mo", 0.1245, 0.6258, 0.059], ["S", 0.7916, 0.2918, 0.9987], ["S", 0.7915, 0.2935, 0.1228], ["Mo", 0.2919, 0.9591, 0.0594], ["S", 0.9573, 0.6254, 0.9974], ["S", 0.9594, 0.6266, 0.1219], ["Mo", 0.1257, 0.1273, 0.0608], ["S", 0.7905, 0.7925, 0.9988], ["S", 0.7943, 0.7914, 0.1228], ["Mo", 0.2925, 0.4602, 0.0608], ["S", 0.9575, 0.125, 0.9992], ["S", 0.9591, 0.126, 0.1237], ["Mo", 0.4575, 0.7921, 0.0613], ["S", 0.124, 0.4565, 0.9991], ["S", 0.125, 0.4609, 0.1225], ["Mo", 0.4592, 0.2931, 0.061], ["S", 0.1256, 0.9616, 0.9979], ["S", 0.1258, 0.9594, 0.1215], ["Mo", 0.6255, 0.6257, 0.0615], ["S", 0.2928, 0.2938, 0.9988], ["S", 0.2928, 0.2943, 0.1226], ["Mo", 0.7924, 0.9586, 0.0618], ["S", 0.4594, 0.6265, 0.9991], ["S", 0.4584, 0.6268, 0.1235], ["Mo", 0.6252, 0.1263, 0.0608], ["S", 0.2941, 0.7926, 0.9977], ["S", 0.2872, 0.7913, 0.121], ["Mo", 0.7913, 0.459, 0.0602], ["S", 0.4598, 0.1272, 0.9983], ["S", 0.4573, 0.1241, 0.123], ["Mo", 0.9588, 0.7927, 0.0595], ["S", 0.6244, 0.4596, 0.9987], ["S", 0.6261, 0.4589, 0.1232], ["Mo", 0.9575, 0.2915, 0.0611], ["S", 0.6262, 0.9591, 0.0001], ["S", 0.6241, 0.9591, 0.1232], ["O", 0.3526, 0.9385, 0.795], ["O", 0.1989, 0.8432, 0.8864], ["O", 0.6326, 0.9188, 0.7593], ["Y", 0.7567, 0.7109, 0.2718], ["Y", 0.1836, 0.9752, 0.6949], ["O", 0.5362, 0.2182, 0.5946], ["O", 0.7795, 0.7408, 0.7766], ["Y", 0.7968, 0.8533, 0.3911], ["O", 0.1218, 0.521, 0.64], ["Y", 0.8119, 0.622, 0.7047], ["O", 0.2748, 0.3634, 0.6168], ["Y", 0.4253, 0.6331, 0.3799], ["O", 0.0754, 0.9557, 0.7737], ["O", 0.817, 0.4958, 0.6208], ["O", 0.4712, 0.5215, 0.4349], ["O", 0.5844, 0.9359, 0.8727], ["Ga", 0.7592, 0.5504, 0.5594], ["Y", 0.4643, 0.3664, 0.274], ["Y", 0.8413, 0.1148, 0.3227], ["Y", 0.3555, 0.7866, 0.8488], ["O", 0.604, 0.734, 0.3267], ["O", 0.7499, 0.6912, 0.4486], ["Y", 0.2518, 0.3724, 0.4733], ["O", 0.7504, 0.448, 0.4978], ["Y", 0.0512, 0.9481, 0.5491], ["O", 0.8829, 0.1355, 0.8066], ["O", 0.4894, 0.5135, 0.7941], ["O", 0.2613, 0.1716, 0.2391], ["O", 0.322, 0.2452, 0.8215], ["O", 0.0015, 0.8206, 0.2396], ["Y", 0.8947, 0.9741, 0.7484], ["O", 0.3404, 0.5773, 0.5103], ["Ga", 0.365, 0.8975, 0.3441], ["Y", 0.4642, 0.6823, 0.2537], ["O", 0.6455, 0.5005, 0.3287], ["Y", 0.5158, 0.0496, 0.2494], ["O", 0.9862, 0.5665, 0.2863], ["O", 0.1112, 0.1255, 0.4922], ["O", 0.0256, 0.8998, 0.3909], ["O", 0.8263, 0.9078, 0.5413], ["Y", 0.5118, 0.0267, 0.725], ["O", 0.9316, 0.7083, 0.5462], ["O", 0.3539, 0.9449, 0.4104], ["Y", 0.0604, 0.6748, 0.6101], ["O", 0.5666, 0.5578, 0.2285], ["O", 0.0429, 0.0833, 0.684], ["O", 0.5147, 0.8041, 0.4396], ["Y", 0.1066, 0.0218, 0.3072], ["O", 0.5783, 0.4893, 0.6979], ["Y", 0.7687, 0.3932, 0.3209], ["O", 0.8732, 0.9244, 0.31], ["O", 0.7796, 0.4632, 0.7625], ["Y", 0.2757, 0.4297, 0.8111], ["Y", 0.0806, 0.5428, 0.3627], ["Y", 0.224, 0.6492, 0.7147], ["O", 0.4155, 0.1755, 0.708], ["Y", 0.2377, 0.065, 0.4345], ["O", 0.7334, 0.1788, 0.4967], ["O", 0.6111, 0.0393, 0.6439], ["O", 0.8686, 0.535, 0.3924], ["Y", 0.1628, 0.7461, 0.251], ["Y", 0.7287, 0.9264, 0.6171], ["O", 0.4088, 0.2659, 0.4672], ["Y", 0.5556, 0.6867, 0.7381], ["Y", 0.5358, 0.3498, 0.7699], ["O", 0.4552, 0.0008, 0.5086], ["O", 0.3808, 0.8165, 0.2235], ["Ga", 0.2057, 0.3266, 0.3373], ["O", 0.6796, 0.8292, 0.22], ["O", 0.2498, 0.5542, 0.8799], ["O", 0.8582, 0.2611, 0.6918], ["Y", 0.2328, 0.0238, 0.8294], ["Y", 0.7609, 0.2567, 0.619], ["O", 0.5838, 0.5291, 0.5655], ["Y", 0.0698, 0.289, 0.6607], ["O", 0.3274, 0.8756, 0.6821], ["O", 0.4024, 0.653, 0.6789], ["Y", 0.5807, 0.6948, 0.5064], ["Y", 0.9669, 0.7141, 0.4523], ["O", 0.3422, 0.4758, 0.2974], ["O", 0.9056, 0.3207, 0.3565], ["O", 0.5359, 0.7956, 0.5745], ["Y", 0.3029, 0.7753, 0.485], ["O", 0.7628, 0.8111, 0.6823], ["O", 0.8951, 0.1685, 0.5945], ["Y", 0.5535, 0.2287, 0.5105], ["Y", 0.593, 0.0364, 0.429], ["O", 0.3513, 0.6629, 0.7853], ["O", 0.2056, 0.4399, 0.3907], ["Ga", 0.6931, 0.0462, 0.8147], ["O", 0.1539, 0.8874, 0.4895], ["O", 0.2671, 0.2029, 0.358], ["O", 0.5913, 0.2656, 0.2633], ["O", 0.7463, 0.1119, 0.2414], ["O", 0.6481, 0.1797, 0.7919], ["O", 0.042, 0.7246, 0.6925], ["O", 0.288, 0.7075, 0.3263], ["O", 0.0349, 0.3375, 0.4826], ["O", 0.1101, 0.6275, 0.4416], ["O", 0.1854, 0.9418, 0.6091], ["O", 0.5586, 0.9998, 0.3278], ["Y", 0.4629, 0.3543, 0.6335], ["O", 0.2776, 0.9487, 0.2923], ["Y", 0.8708, 0.3667, 0.4485], ["O", 0.8016, 0.045, 0.41], ["Y", 0.6238, 0.4584, 0.4197], ["O", 0.1157, 0.4122, 0.7499], ["Y", 0.9031, 0.1255, 0.5073], ["Y", 0.4098, 0.9554, 0.5981], ["O", 0.2565, 0.7422, 0.5689], ["O", 0.0553, 0.2002, 0.2993], ["O", 0.6456, 0.2621, 0.4062], ["Y", 0.3305, 0.5912, 0.5981], ["Y", 0.881, 0.3333, 0.7684], ["H", 0.012, 0.8795, 0.2095], ["H", 0.2066, 0.2101, 0.2246], ["H", 0.8092, 0.1744, 0.2148], ["H", 0.7196, 0.9294, 0.2255], ["H", 0.6271, 0.9614, 0.9073], ["H", 0.7841, 0.7017, 0.8101], ["H", 0.1231, 0.7843, 0.9096], ["H", 0.2019, 0.5162, 0.9129]]}, "definitions": "The barrier for holes is the channel's valence edge less the insulator's, and that for electrons is the insulator's conduction edge less the channel's. By our own rule, the glass's valence edge passes over one filled level for every 20 anions, which in oxides usually puts it 0.2 to 0.7 eV under the highest, and with nitrogen can put it further. Its conduction edge passes over up to as many empty levels that are spread over fewer than ten atoms.", "run_times": ["r²SCAN and HSE06 on the channel in our DFT code, 2 runs (3 to 12 atoms): 8 to 30 s each on 16 vCPUs (AMD EPYC, Intel Xeon).", "melt, quench and vibrations of the glass with PET-MAD, 6 runs (100 atoms): 735 to 2,559 s each on 4 vCPUs (AMD EPYC, Intel Xeon).", "r²SCAN relaxation of the glass in our DFT code, 6 runs (100 atoms): 115 to 402 s each on 16 vCPUs (AMD EPYC, Intel Xeon).", "levels of the glass in our DFT code, once with HSE06 and twice with dielectric-dependent PBE0, 6 runs (100 atoms): 218 to 368 s each on 16 vCPUs (AMD EPYC).", "melt and quench of the film with PET-MAD, 16 runs (122 atoms): 1,410 to 2,651 s each on 4 vCPUs (AMD EPYC).", "relaxation of the sheet on the film with PET-MAD and D3, 16 runs (158 atoms): 392 to 1,080 s each on 4 vCPUs (AMD EPYC).", "r²SCAN+rVV10 relaxation of the stack in our DFT code, 16 runs (158 atoms): 68 to 136 s each on 16 vCPUs (AMD EPYC, Intel Xeon)."]}